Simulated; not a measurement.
{"material": "P-3m1 Sb₂Te(0001) on Pm-3m HfRu(110)", "family": "joints between two conductors", "design": {"substrate": "HfRu", "film": "Sb2Te", "fit": 1}, "method": "One abrupt interface between two stoichiometric slabs in vacuum, at 0 K, with the film strained to the substrate. Indices are on the axes of each space group's standard setting. Each crystal was relaxed beforehand in r²SCAN+rVV10 in VASP. The learned potential PET-MAD ranked its faces and endings, and with D3 chose the arrangement, and but for magnetic metals and some other magnets set the film's thinning and inner displacements and each slab's far face, which DFT holds as they are. r²SCAN+rVV10 in our DFT code (PAW, 480 eV, dipole correction) relaxed up to 6 Å on each side of the interface, and the same atoms of each slab alone, for up to three pairs of endings. The values are those of the pair with the highest work of separation less the cost of its two cuts, which is the potential's less what the bare slabs gain in DFT.", "check_against_measurements": {"summary": "The works were compared with published values for 30 pairs. The 6 pairs of solid elements, whose values rest on estimated surface energies, were 0.27 J/m² off (root mean square), but the 24 of a metal on a carbide, nitride or boride, mostly measured as liquid drops and then raised by 28% (the median by which the solid metals' calculated surface energies exceed their liquids' measured surface tensions), were 1.3 J/m² too high on average, and their differences hardly beat predicting none (1.15 against 1.26 J/m²). The work functions of 41 faces, nearly all of elements, were 0.31 eV off, and 0.11 eV too low on average. Works between other compounds, and the distance, are unchecked. About a fifth of the library was added after this comparison: most of its magnets, ordered alloys and semimetals, every crystal of over 24 atoms, and those with Pr, Nd or a noble gas.", "properties": {"work of separation": {"bar": "missed, with an error in a change of 1.18 J/m², against a bar of 0.45 and 1.44 for predicting no change", "least_change_taken_as_resolved": "1.45 J/m²"}, "contact potential": {"bar": "missed, with an error in a change of 0.41 eV, against a bar of 0.30 and 0.82 for predicting no change", "least_change_taken_as_resolved": "0.45 eV"}}}, "warnings": ["Nothing tests how far the two crystals would react in time, or whether this interface could be grown. Other faces, endings or oxygen contents can give very different values."], "caution": "Some of these results are doubtful; see the notes after them.", "substrate": {"formula": "HfRu", "space_group": "Pm-3m", "lattice_lengths_A": [3.219, 3.219, 3.219], "face": "(110)", "cells_in_the_ending": 1, "outer_planes_before_relaxing": "HfRu, HfRu at 2.3 Å", "on_the_relaxed_bare_face": "each element's outermost atom lies at a depth of 0.0 Å for Hf and 0.2 Å for Ru", "bare_work_function_eV": 4.46}, "film": {"formula": "Sb2Te", "space_group": "P-3m1", "lattice_lengths_A": [4.316, 4.316, 17.768], "face": "(0001)", "cells_in_the_ending": 1, "outer_planes_before_relaxing": "Sb, Sb at 1.5 Å", "on_the_relaxed_bare_face": "each element's outermost atom lies at a depth of 0.0 Å for Sb and 7.9 Å for Te", "note": "The lattice lengths are the unstrained crystal's, and the bare levels the strained film's.", "bare_work_function_eV": 4.47}, "fit": "9 cells of Sb₂Te(0001) on 10 of HfRu(110), with [5-4-10] along [1-1-1], in 146.6 Å² and 201 atoms; the film is strained by +4.1% and −3.0% in the plane and −0.5% along its normal", "values": {"work_of_separation_J_per_m2": 2.01, "shortest_distance_across_A": 2.56, "contact_potential_eV": 0.01}, "standard_errors": {}, "definitions": {"work_of_separation_J_per_m2": "The energy to part the interface into two relaxed slabs, with the film still strained.", "shortest_distance_across_A": "The shortest distance between an atom of the substrate and one of the film.", "contact_potential_eV": "The film's work function less the substrate's, on the bare faces that join."}, "search": ["the learned potential PET-MAD, with D3's dispersion, relaxed 32 placings of 2 pairs of endings, and has a work of separation of 2.06 J/m² for this one", "HfRu ends, before relaxing and in one cell of its face, in HfRu, HfRu at 2.3 Å", "Sb₂Te ends, before relaxing and in one cell of its face, in Sb, Sb at 1.5 Å"], "other_endings": ["in the same DFT with Sb₂Te ending in Te, Sb at 1.7 Å, which ranks 0.16 J/m² behind: contact potential +0.17 eV and work of separation 1.84 J/m², with a bare work function of 4.63 eV for Sb₂Te and Te–Ru nearest across (its joined cell's furthest atom, of Sb, moved 1.91 Å; less sure, for a rearranged joined cell)"], "bonding": "shortest distance across 2.56 Å (Sb–Ru, the film's atom first); contacts within 1.17 times their covalent radii and 0.7 Å of both atoms' shortest: Sb–Ru 8.2 per nm² at 2.56–3.19 Å, Sb–Hf 11.6 per nm² at 2.88–3.67 Å", "structure": {"cell_A": [[-6.439, 9.106, 0.0], [-9.658, -9.106, 0.0], [0.0, 0.0, 43.2]], "symbols": "Hf Ru Hf Ru Hf Ru Hf Ru Hf Ru Hf Ru Hf Ru Hf Ru Hf Ru Hf Ru Hf Ru Hf Ru Hf Ru Hf Ru Hf Ru Hf Ru Hf Ru Hf Ru Hf Ru Hf Ru Hf Ru Hf Ru Hf Ru Hf Ru Hf Ru Hf Ru Hf Ru Hf Ru Hf Ru Hf Ru Hf Ru Hf Ru Hf Ru Hf Ru Hf Ru Hf Ru Hf Ru Hf Ru Hf Ru Hf Ru Hf Ru Hf Ru Hf Ru Hf Ru Hf Ru Hf Ru Hf Ru Hf Ru Hf Ru Hf Ru Hf Ru Hf Ru Hf Ru Hf Ru Hf Ru Hf Ru Hf Ru Hf Ru Hf Ru Hf Ru Te Sb Te Sb Te Sb Sb Sb Sb Te Sb Te Sb Te Sb Sb Sb Sb Te Sb Te Sb Te Sb Sb Sb Sb Te Sb Te Sb Te Sb Sb Sb Sb Te Sb Te Sb Te Sb Sb Sb Sb Te Sb Te Sb Te Sb Sb Sb Sb Te Sb Te Sb Te Sb Sb Sb Sb Te Sb Te Sb Te Sb Sb Sb Sb Te Sb Te Sb Te Sb Sb Sb Sb", "substrate_atoms": 120, "positions_from_the_learned_potential_A": [[-12.87, 2.28, 7.18], [-11.26, -0.01, 7.41], [-12.87, -0.0, 9.47], [-11.27, 2.27, 9.52], [-12.88, 2.28, 11.81], [-11.27, -0.0, 11.81], [-12.88, 0.0, 14.09], [-11.28, 2.28, 14.08], [-12.91, 2.27, 16.42], [-11.27, 0.02, 16.4], [-12.84, -0.03, 18.74], [-11.3, 2.29, 18.55], [-9.65, -2.28, 7.18], [-8.04, -4.56, 7.41], [-9.65, -4.55, 9.47], [-8.05, -2.28, 9.52], [-9.66, -2.28, 11.81], [-8.05, -4.55, 11.81], [-9.66, -4.55, 14.09], [-8.05, -2.27, 14.09], [-9.65, -2.21, 16.4], [-8.05, -4.54, 16.42], [-9.65, -4.45, 18.63], [-8.02, -2.2, 18.62], [-9.65, 2.28, 7.18], [-8.04, -0.01, 7.41], [-9.65, -0.0, 9.47], [-8.05, 2.27, 9.52], [-9.66, 2.28, 11.81], [-8.05, 0.0, 11.81], [-9.66, 0.01, 14.08], [-8.05, 2.28, 14.07], [-9.68, 2.3, 16.37], [-8.05, 0.04, 16.4], [-9.63, 0.13, 18.75], [-8.02, 2.34, 18.53], [-3.21, -2.28, 7.18], [-8.04, 4.55, 7.41], [-9.65, 4.55, 9.47], [-8.05, 6.83, 9.52], [-3.22, -2.28, 11.81], [-8.05, 4.55, 11.81], [-9.66, 4.55, 14.07], [-8.05, 6.83, 14.07], [-3.22, -2.31, 16.34], [-8.05, 4.56, 16.38], [-9.68, 4.57, 18.72], [-8.06, 6.79, 18.52], [-6.43, -2.28, 7.18], [-11.26, 4.55, 7.41], [-6.44, -4.55, 9.47], [-4.83, -2.28, 9.52], [-6.44, -2.28, 11.81], [-4.83, -4.55, 11.81], [-6.44, -4.55, 14.09], [-4.83, -2.28, 14.07], [-6.45, -2.26, 16.41], [-4.83, -4.55, 16.39], [-6.47, -4.56, 18.74], [-4.87, -2.29, 18.5], [-6.43, 2.28, 7.18], [-4.82, -0.01, 7.41], [-6.44, -0.0, 9.47], [-4.83, 2.27, 9.52], [-6.44, 2.28, 11.81], [-4.83, -0.0, 11.81], [-6.44, -0.0, 14.08], [-4.83, 2.28, 14.07], [-6.45, 2.31, 16.34], [-4.83, 0.0, 16.36], [-6.41, 0.11, 18.69], [-4.8, 2.3, 18.47], [-6.43, 6.83, 7.18], [-4.82, 4.55, 7.41], [-6.44, 4.55, 9.47], [-4.83, 6.83, 9.52], [-6.44, 6.83, 11.81], [-4.83, 4.55, 11.81], [-6.44, 4.56, 14.07], [-14.48, -2.27, 14.08], [-6.43, 6.8, 16.38], [-4.83, 4.56, 16.39], [-6.42, 4.54, 18.77], [-4.81, 6.8, 18.55], [-3.21, 2.28, 7.18], [-1.6, -0.01, 7.41], [-3.22, -0.0, 9.47], [-1.61, 2.27, 9.52], [-3.22, 2.28, 11.81], [-1.61, -0.0, 11.81], [-3.22, -0.0, 14.07], [-11.26, -6.83, 14.08], [-3.23, 2.27, 16.35], [-1.61, -0.03, 16.37], [-3.21, -0.12, 18.65], [-1.63, 2.21, 18.53], [-12.87, -2.28, 7.18], [-11.26, -4.56, 7.41], [-12.87, -4.55, 9.47], [-11.27, -2.28, 9.52], [-12.88, -2.28, 11.81], [-11.27, -4.55, 11.81], [-12.88, -4.55, 14.08], [-11.27, -2.27, 14.09], [-12.87, -2.29, 16.39], [-11.28, -4.55, 16.38], [-12.82, -4.6, 18.74], [-11.24, -2.25, 18.53], [-9.65, -6.83, 7.18], [-14.48, -0.01, 7.41], [-16.09, -0.0, 9.47], [-8.05, -6.83, 9.52], [-9.66, -6.83, 11.81], [-14.49, 0.0, 11.81], [-16.09, -0.0, 14.09], [-8.05, -6.83, 14.09], [-9.66, -6.85, 16.42], [-14.49, -0.02, 16.42], [-6.46, 9.02, 18.74], [-8.11, -6.87, 18.59], [-5.46, 7.07, 36.02], [-6.22, 4.71, 34.36], [-3.8, 5.36, 32.41], [-5.7, 7.03, 30.5], [-6.43, 4.66, 28.82], [-3.86, 5.35, 26.28], [-5.78, 7.09, 24.67], [-6.57, 4.6, 22.54], [-4.46, 5.88, 21.02], [-8.68, 4.04, 36.02], [-9.44, 1.68, 34.36], [-7.02, 2.33, 32.41], [-8.92, 3.99, 30.5], [-9.65, 1.63, 28.82], [-7.08, 2.31, 26.28], [-8.95, 3.94, 24.72], [-9.74, 1.18, 22.58], [-7.5, 2.15, 21.05], [-3.32, -1.02, 36.02], [-4.07, -3.38, 34.36], [-8.09, 6.37, 32.41], [-3.55, -1.07, 30.5], [-4.28, -3.43, 28.82], [-8.15, 6.36, 26.28], [-3.52, -1.07, 24.71], [-4.17, -3.57, 22.52], [-8.27, 6.45, 21.07], [-4.39, 3.03, 36.02], [-5.14, 0.67, 34.36], [-2.72, 1.32, 32.41], [-4.62, 2.98, 30.5], [-5.35, 0.61, 28.82], [-2.79, 1.3, 26.28], [-4.62, 2.97, 24.72], [-5.62, 0.48, 22.54], [-3.62, 1.8, 20.77], [-11.9, 1.0, 36.02], [-12.65, -1.36, 34.36], [-10.24, -0.71, 32.41], [-12.14, 0.95, 30.5], [-12.87, -1.41, 28.82], [-10.3, -0.72, 26.28], [-12.17, 0.99, 24.77], [-12.82, -1.34, 22.8], [-10.5, -1.59, 21.02], [-6.54, -4.06, 36.02], [-7.29, -6.42, 34.36], [-11.31, 3.34, 32.41], [-6.77, -4.1, 30.5], [-7.5, -6.47, 28.82], [-11.37, 3.33, 26.28], [-6.74, -4.08, 24.81], [-7.33, -6.3, 22.7], [-11.37, 3.0, 21.09], [-7.61, -0.01, 36.02], [-8.36, -2.37, 34.36], [-5.94, -1.72, 32.41], [-7.84, -0.06, 30.5], [-8.57, -2.42, 28.82], [-6.0, -1.73, 26.28], [-7.84, -0.05, 24.78], [-8.32, -3.76, 21.23], [-6.0, -1.95, 20.85], [-9.76, -7.09, 36.02], [-0.85, -0.35, 34.36], [-14.53, 0.3, 32.41], [-9.99, -7.14, 30.5], [-1.06, -0.4, 28.82], [-14.59, 0.29, 26.28], [-9.97, -7.13, 24.78], [-1.03, -0.26, 22.54], [-14.48, 0.45, 21.2], [-10.83, -3.04, 36.02], [-11.58, -5.4, 34.36], [-9.16, -4.75, 32.41], [-11.06, -3.09, 30.5], [-11.79, -5.46, 28.82], [-9.22, -4.77, 26.28], [-11.11, -3.1, 24.79], [-12.31, -5.13, 22.4], [-10.12, -6.27, 20.81]], "relaxed_positions_A": [[-12.87, 2.28, 7.18], [-11.26, -0.01, 7.41], [-12.87, -0.0, 9.47], [-11.27, 2.27, 9.52], [-12.88, 2.28, 11.81], [-11.27, 0.0, 11.81], [-12.87, -0.0, 14.08], [-11.27, 2.27, 14.07], [-12.88, 2.25, 16.39], [-11.25, 0.01, 16.37], [-12.81, -0.06, 18.71], [-11.29, 2.27, 18.55], [-9.65, -2.28, 7.18], [-8.04, -4.56, 7.41], [-9.65, -4.55, 9.47], [-8.05, -2.28, 9.52], [-9.66, -2.28, 11.81], [-8.05, -4.55, 11.81], [-9.65, -4.56, 14.09], [-8.04, -2.28, 14.08], [-9.62, -2.24, 16.39], [-8.03, -4.56, 16.36], [-9.59, -4.5, 18.62], [-7.98, -2.17, 18.57], [-9.65, 2.28, 7.18], [-8.04, -0.01, 7.41], [-9.65, -0.0, 9.47], [-8.05, 2.27, 9.52], [-9.66, 2.28, 11.81], [-8.05, 0.0, 11.81], [-9.65, 0.0, 14.08], [-8.05, 2.28, 14.06], [-9.67, 2.28, 16.37], [-8.03, 0.03, 16.38], [-9.63, 0.08, 18.8], [-8.04, 2.33, 18.5], [-3.21, -2.28, 7.18], [-8.04, 4.55, 7.41], [-9.65, 4.55, 9.47], [-8.05, 6.83, 9.52], [-3.22, -2.28, 11.81], [-8.05, 4.55, 11.81], [-9.66, 4.55, 14.07], [-8.04, 6.82, 14.07], [-3.21, -2.3, 16.33], [-8.05, 4.54, 16.37], [-9.68, 4.56, 18.74], [-8.07, 6.8, 18.49], [-6.43, -2.28, 7.18], [-11.26, 4.55, 7.41], [-6.44, -4.55, 9.47], [-4.83, -2.28, 9.52], [-6.44, -2.28, 11.81], [-4.83, -4.55, 11.81], [-6.43, -4.56, 14.08], [-4.83, -2.28, 14.06], [-6.43, -2.25, 16.37], [-4.82, -4.55, 16.35], [-6.43, -4.57, 18.67], [-4.84, -2.28, 18.47], [-6.43, 2.28, 7.18], [-4.82, -0.01, 7.41], [-6.44, -0.0, 9.47], [-4.83, 2.27, 9.52], [-6.44, 2.28, 11.81], [-4.83, 0.0, 11.81], [-6.43, 0.0, 14.08], [-4.82, 2.28, 14.06], [-6.43, 2.31, 16.34], [-4.81, 0.02, 16.35], [-6.42, 0.1, 18.69], [-4.79, 2.31, 18.47], [-6.43, 6.83, 7.18], [-4.82, 4.55, 7.41], [-6.44, 4.55, 9.47], [-4.83, 6.83, 9.52], [-6.44, 6.83, 11.81], [-4.83, 4.55, 11.81], [-6.43, 4.55, 14.07], [-14.48, -2.29, 14.07], [-6.42, 6.78, 16.36], [-4.81, 4.54, 16.37], [-6.44, 4.51, 18.81], [-4.8, 6.8, 18.49], [-3.21, 2.28, 7.18], [-1.6, -0.01, 7.41], [-3.22, -0.0, 9.47], [-1.61, 2.27, 9.52], [-3.22, 2.28, 11.81], [-1.61, 0.0, 11.81], [-3.21, 0.0, 14.07], [-11.25, -6.84, 14.08], [-3.19, 2.28, 16.37], [-1.59, -0.02, 16.36], [-3.2, -0.06, 18.68], [-1.56, 2.24, 18.57], [-12.87, -2.28, 7.18], [-11.26, -4.56, 7.41], [-12.87, -4.55, 9.47], [-11.27, -2.28, 9.52], [-12.88, -2.28, 11.81], [-11.27, -4.55, 11.81], [-12.87, -4.56, 14.08], [-11.26, -2.28, 14.08], [-12.85, -2.31, 16.36], [-11.25, -4.57, 16.37], [-12.81, -4.58, 18.78], [-11.2, -2.27, 18.51], [-9.65, -6.83, 7.18], [-14.48, -0.01, 7.41], [-16.09, -0.0, 9.47], [-8.05, -6.83, 9.52], [-9.66, -6.83, 11.81], [-14.49, 0.0, 11.81], [-16.09, -0.01, 14.08], [-8.04, -6.84, 14.08], [-9.64, -6.86, 16.4], [-14.47, -0.04, 16.37], [-6.44, 8.99, 18.68], [-8.02, -6.86, 18.54], [-5.65, 7.09, 36.2], [-6.4, 4.73, 34.55], [-3.99, 5.38, 32.59], [-5.89, 7.04, 30.68], [-6.62, 4.68, 29.0], [-4.05, 5.37, 26.46], [-5.87, 7.05, 24.9], [-6.69, 4.54, 22.32], [-4.67, 6.15, 21.0], [-8.87, 4.06, 36.2], [-9.62, 1.7, 34.55], [-7.21, 2.35, 32.59], [-9.11, 4.01, 30.68], [-9.84, 1.65, 29.0], [-7.27, 2.33, 26.46], [-9.1, 4.02, 24.92], [-10.09, 0.73, 22.38], [-7.9, 2.05, 21.05], [-3.51, -1.0, 36.2], [-4.26, -3.36, 34.55], [-8.28, 6.39, 32.59], [-3.74, -1.05, 30.68], [-4.47, -3.41, 29.0], [-8.34, 6.38, 26.46], [-3.74, -1.05, 24.93], [-4.2, -3.81, 22.47], [-8.41, 6.41, 21.09], [-4.58, 3.05, 36.2], [-5.33, 0.69, 34.55], [-2.91, 1.34, 32.59], [-4.81, 3.0, 30.68], [-5.54, 0.63, 29.0], [-2.97, 1.32, 26.46], [-4.83, 2.96, 24.97], [-6.02, 0.4, 22.51], [-4.21, 1.9, 20.93], [-12.09, 1.02, 36.2], [-12.84, -1.34, 34.55], [-10.43, -0.69, 32.59], [-12.33, 0.97, 30.68], [-13.06, -1.39, 29.0], [-10.49, -0.7, 26.46], [-12.36, 1.01, 24.96], [-12.83, -1.01, 22.55], [-10.46, -1.98, 20.99], [-6.73, -4.04, 36.2], [-7.48, -6.4, 34.55], [-11.5, 3.36, 32.59], [-6.96, -4.08, 30.68], [-7.69, -6.45, 29.0], [-11.56, 3.35, 26.46], [-6.93, -4.06, 24.98], [-7.56, -6.32, 22.84], [-11.57, 2.85, 21.12], [-7.8, 0.01, 36.2], [-8.55, -2.35, 34.55], [-6.13, -1.7, 32.59], [-8.03, -0.04, 30.68], [-8.76, -2.4, 29.0], [-6.19, -1.71, 26.46], [-8.07, -0.04, 24.96], [-8.08, -3.86, 21.13], [-5.89, -2.04, 20.82], [-9.94, -7.07, 36.2], [-1.04, -0.33, 34.55], [-14.72, 0.32, 32.59], [-10.18, -7.12, 30.68], [-1.25, -0.38, 29.0], [-14.78, 0.31, 26.46], [-10.14, -7.12, 24.92], [-1.6, 0.52, 21.26], [-14.53, 0.75, 20.98], [-11.02, -3.02, 36.2], [-11.77, -5.38, 34.55], [-9.35, -4.74, 32.59], [-11.25, -3.07, 30.68], [-11.98, -5.44, 29.0], [-9.41, -4.75, 26.46], [-11.27, -3.06, 24.92], [-12.76, -4.94, 22.42], [-10.52, -5.84, 21.0]], "largest_force_eV_per_A": 0.05}, "notes_on_the_results": {"warnings": ["Sb₂Te has few states at its Fermi level, which its faces, strain or doping can therefore move, and it's calculated without spin–orbit coupling.", "The joined cell has rearranged, moving an atom of Sb in Sb₂Te by 2.2 Å, and another search could end elsewhere."]}, "run_times": ["structure search with the learned potential PET-MAD and D3 (201 atoms): 258 s on 16 vCPUs (AMD EPYC).", "r²SCAN+rVV10 relaxation of a slab in our DFT code, 5 runs (81 to 201 atoms): 56 to 2,355 s each on 16 vCPUs (AMD EPYC).", "r²SCAN+rVV10 single point of a slab in our DFT code, 3 runs (120 to 201 atoms): 253 to 740 s each on 60 vCPUs (Intel Xeon).", "r²SCAN+rVV10 single point of a slab in our DFT code, 2 runs (81 atoms): 75 to 130 s each on 16 vCPUs (AMD EPYC)."]}